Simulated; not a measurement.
{"material": "amorphous SiO₂/largely crystalline HfO₂ with an oxide layer of 75% In and 25% Ti", "family": "dipole layers between amorphous silica and largely crystalline hafnia", "design": {"dopant": "In", "codopant": "Ti", "share": 25}, "added_cations_1e14_per_cm2": {"In": 5.44, "Ti": 1.81}, "method": "Learned potentials made this structure. NEP89 quenched the two films, and PET-MAD relaxed them, and then, with every mass set to 25 u, melted the middle of the stack at 5000 K, held it at 3200 K for 4.5 ps, cooled it to 1400 K in 9 ps and then to 100 K, and relaxed it. r²SCAN in our DFT code at 500 eV (PAW, Γ point, dipole correction) then relaxed it for up to 12 steps, towards 0.12 eV/Å. Atoms tagged 0 stayed where the potentials put them, and those tagged 2 moved as one body. The undoped stacks' and crystalline oxides' values were calculated beforehand in our DFT code, with the same PAW files. A threshold shift is the vacuum step of a blank, which is the same stack with a layer of HfO₂, less this stack's.", "check_against_measurements": {"summary": "This method missed its check against measured shifts twice. At first, against the stack with no layer, only three of La, Al, Y, Mg and Sc had the right sign, where four were asked. The blank was brought in after that, and Ti, Ta, Sr and three lanthanides were tried, the last with Y standing in for them in the melt. Differences between layers were then 0.32 V off (root mean square), where 0.25 was allowed and predicting no change gives 0.44. Against the blank, ten of the 11 shifts were too negative, and two of the three measured as positive weren't reproduced. The most negative shift was about twice the largest reported for it, and for the four new elements with negative measured shifts, differences were no better than predicting none. So the check supports a large change's direction, and not its size. Most measured doses are unknown, and two values are inferred from abstracts. The other elements, and the gap, thickness and energy, are unchecked.", "properties": {"threshold shift": {"bar": "missed, with differences between layers 0.32 V off, where 0.25 was allowed and predicting no change gives 0.44, and two of three measured positive shifts not reproduced", "least_change_taken_as_resolved": "0.75 V"}}}, "limits": "There is no silicon channel, gate metal or fixed charge, and the layer was put at the interface by hand. The potentials have no explicit long-range electrostatics. PET-MAD's energies favour large dipoles more than r²SCAN's do, so it probably exaggerates differences between layers. The slab's free faces can set its gap. The melt's height is fixed by an assumed volume for each oxide, which the added thickness mostly repeats.", "zero_of_the_shifts": "The blank only adds HfO₂ to HfO₂, which should shift nothing, yet its vacuum step lies 0.26 ± 0.05 V from that of the stack with no layer, for an unknown cause. So the zero of these shifts is unsure by about that much, and those from the blank were mostly more negative than the measured ones. This layer's mean shift is negative from the blank and positive from the stack with no layer, so the calculation doesn't show which way it moves a threshold.", "cells": 127, "threshold_shift_V": {"mean": -0.043, "standard_error": 0.065}, "added_thickness_angstrom": {"mean": 2.381, "standard_error": 0.022}, "slab_gap_r2SCAN_plus_HSE06_opening_eV": {"mean": 4.127, "standard_error": 0.059}, "energy_per_cation_from_crystalline_oxide_eV": {"mean": 0.314, "standard_error": 0.031}, "single_cells_shifts_V": [-0.2, 0.21, 0.88, -0.43, -0.02, -0.32, 1.21, -0.77, 0.12, 0.6, 0.19, 0.45, -2.5, -1.04, 1.64, -0.66, -0.33, -0.46, -0.34, 0.85, -0.71, 0.69, 1.0, -0.18, 0.92, -0.74, -0.19, -0.39, -0.0, 0.42, -1.39, -1.74, 0.59, -1.47, 0.07, -0.36, -0.08, 0.3, 0.06, -0.33, 1.15, -0.15, 0.23, -0.19, -1.21, 1.76, -0.36, 0.31, 0.55, 0.97, 0.24, -0.56, -0.14, 0.94, 0.2, 0.92, -0.1, 0.2, -0.03, -0.05, -0.09, -0.54, 0.03, -0.48, -0.43, 0.68, -0.27, 0.28, 0.23, 0.64, 1.15, 1.5, 0.09, -0.22, -0.6, 0.01, -0.91, -0.3, -0.19, -0.6, 1.39, -1.13, -0.75, 0.16, -2.04, -0.51, 0.11, -0.91, -0.24, -0.07, 0.33, 0.3, 0.53, 0.98, -0.44, -0.2, -0.53, -0.4, 0.03, -0.05, -1.52, -0.25, -0.03, -0.35, -0.17, -0.42, -0.98, -0.17, -1.02, -0.39, -0.15, -0.51, 0.71, 0.21, 0.43, 0.45, -0.15, -1.21, -0.1, 0.24, 1.27, 1.28, 0.53, -0.55, 0.24, 0.68, -0.34], "report": "Means over 127 cells, each ± its standard error. Learned potentials melted, quenched and relaxed them, and r²SCAN relaxed their middles further.\nLeft out: 1 because an atom of the melt reached an outer face.\nThreshold shift from the blank: −0.04 ± 0.06 V. Single cells scatter by 0.73 V, with quartiles of −0.42, −0.09 and +0.32 V.\nThat is a dipole of −0.02 ± 0.02 D for each added cation, counted positive where the hafnia's side is positive.\nFrom the stack with no layer, the shift would be +0.22 ± 0.07 V. The check against measurements didn't settle which zero is better. The two zeros give opposite signs here.\nFormal ionic charges on the same atoms, with no electronic screening, would give −0.37 ± 0.34 V from the blank.\nIn 4 of the cells, HSE06 at fixed atoms moves the shift by +0.00 ± 0.02 V. That isn't included.\nNo measured shift was compared for In.\nMeasured with Ti alone, in other stacks: about +0.25 V for 1 nm of its oxide (Maeng et al., Applied Physics Letters 96, 082905, 2010).\nIn: effective coordination number 4.7, with In–O bonds of 2.12 Å. Of its oxygens, 39% also bind Si and 60% Hf. Its depths have a standard deviation of 2.0 Å.\nTi: effective coordination number 4.3, with Ti–O bonds of 1.87 Å. Of its oxygens, 30% also bind Si and 56% Hf. Its depths have a standard deviation of 1.7 Å.\nAgainst the stack with no layer, Si–O–Si bridges change by −2.3 ± 0.2 a cell, and oxygens on just one Si by +4.7 ± 0.4. Against the blank, whose HfO₂ itself opens about two bridges, they change by −0.3 ± 0.2 and +0.6 ± 0.4.\nCells with an O–O bond: 1.\nThickness added to the stack with no layer: +2.38 ± 0.02 Å. The melt was held 2.46 Å taller, by an assumed 33.9 Å³ for each added cation with its oxygen, so this thickness mostly repeats an input.\nGap of the whole slab: 4.13 ± 0.06 eV, against 5.09 in the blank. It is r²SCAN's mean of 2.97 eV, plus the 1.16 eV that HSE06 adds in 4 of the cells.\nIn r²SCAN the highest filled state lies 95% on O, with 28% in the two unmelted outer layers. In r²SCAN the lowest empty state lies 42% on O, 26% on Ti, 25% on In, with 2% in the two unmelted outer layers. A state's shares are as our DFT code divides it among the atoms, and another division would give other shares.\nEnergy to take in a cation from In₂O₃ (space group 206, relaxed in r²SCAN in VASP) and TiO₂ (space group 136, relaxed in r²SCAN in VASP): +0.31 ± 0.03 eV. It includes what the fast quench leaves in the glass.\nr²SCAN's root mean square force on the melted atoms was 0.16 eV/Å before it relaxed them. The largest force left in a cell has a median of 0.10 eV/Å, and is at most 2.71.", "run_times": ["melt and quench of 2 cells with the learned potential PET-MAD, 64 runs (165 atoms): 2,012 to 5,506 s each on 4 vCPUs (AMD EPYC, Intel Xeon).", "r²SCAN relaxation in our DFT code, 127 runs (165 atoms): 102 to 1,129 s each on 16 vCPUs (AMD EPYC, Intel Xeon).", "HSE06 single point in our DFT code, 4 runs (165 atoms): 474 to 1,427 s each on 16 vCPUs (AMD EPYC, Intel Xeon)."]}